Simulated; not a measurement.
{"formula": "MgRuGa", "space_group": "Pmmm", "property": "relaxed structure and formation energy", "method": {"name": "r²SCAN", "program": "dft", "known_error": "On alloys and other crystals with few anions or none in our tests, it missed measured formation enthalpies by 0.05 eV per atom and volumes by 1.5% on average. Its competing phases and elements may have used any of our builds. Put on one zero, their energies agreed within 0.13 meV per atom in nine of ten, but about one magnetic run in fifty ended in another state."}, "notes": ["A learned potential took the relaxation's first steps, and DFT finished it. No distortion of lower symmetry was looked for, except any that an order of spins or orbitals brings, so the crystal may be unstable against one.", "The hull is built from a list of measured and predicted phases of these elements, in the same method. Most of those were relaxed by a learned potential and then loosely by DFT, which in a few left the potential's cell as it was.", "In our tests the cohesive energies of 22 transition metals missed by 0.4 eV per atom on average, and a compound carries its elements' errors in proportion.", "The states at the Fermi level are averaged over about 0.1 eV.", "The formation energy is relative to hcp Mg, hcp Ru and α-Ga.", "The calculation leaves out spin–orbit coupling, which is strong on Ru, and can change or remove the moments, and with them the order and any gap.", "r²SCAN can give a metal moments that are too large, or that the real one lacks, and can choose the wrong order."], "caution": "Some of these results are doubtful; see the notes after them.", "structure": {"cell": {"a": 2.893, "b": 4.083, "c": 4.625}, "sites": [["Mg", "1a", 0, 0, 0], ["Ru", "1d", 0.5, 0, 0.5], ["Ga", "1g", 0, 0.5, 0.5]], "relaxed_in": "r²SCAN", "before_relaxation": {"source": "a calculated one from the Alexandria database", "space_group": "Pmmm", "cell": {"a": 2.969, "b": 4.073, "c": 4.598}, "sites": [["Mg", "1a", 0, 0, 0], ["Ru", "1d", 0.5, 0, 0.5], ["Ga", "1g", 0, 0.5, 0.5]]}}, "values": {"formation_energy_eV_per_atom": -0.251, "energy_above_hull_meV_per_atom": 43, "cohesive_energy_eV_per_atom": 3.87, "band_gap_eV": 0.0, "states_at_fermi_level_per_eV_per_atom": 0.35, "unenhanced_sommerfeld_coefficient_mJ_per_K2_per_mol_of_atoms": 0.83, "density_g_per_cm3": 5.93, "volume_Å3_per_atom": 18.21, "magnetic_order": "antiferromagnetic", "kind_of_order_is_decided_in_this_method": false, "net_moment_μB_per_formula_unit": 0.0, "dimensions_of_bonding": 3, "is_polar": false, "nearest_neighbours_Å": {"Ru–Ga": 2.5, "Mg–Ru": 2.73}, "neighbours": {"Mg": "4 Ru at 2.73 Å, 2 Mg at 2.89 Å and 4 Ga at 3.08 Å", "Ru": "4 Ga at 2.50 Å, 4 Mg at 2.73 Å and 2 Ru at 2.89 Å", "Ga": "4 Ru at 2.50 Å, 2 Ga at 2.89 Å and 4 Mg at 3.08 Å"}, "lowest_mixture_of_other_formulas": [{"formula": "MgRuGa2", "space_group": "P2_1/c", "share_of_atoms": 0.444, "formation_energy_eV_per_atom": -0.373, "structure_is_by_analogy": true}, {"formula": "Mg3Ru2", "space_group": "P4_132", "share_of_atoms": 0.278, "formation_energy_eV_per_atom": -0.138, "structure_is_from": "the Materials Project"}, {"formula": "MgRu2Ga2", "space_group": "P4/mbm", "share_of_atoms": 0.278, "formation_energy_eV_per_atom": -0.324, "structure_is_from": "OQMD"}], "energy_above_that_mixture_meV_per_atom": 43}, "notes_on_the_results": {"notes": ["Another structure of this formula, one from OQMD in space group Cmcm, lies 14 meV per atom below the crystal. That structure has a formation energy of −0.265 eV per atom and 15.7 Å³ per atom, and is listed with 6 atoms in its primitive cell. On its own mesh of k-points, that structure's gap is zero in r²SCAN.", "The magnetic order is undecided, since the lowest states are too close to rank with confidence."]}, "run_times": {"relaxation_and_ground_state": ["The learned potential PET-MAD, first guess at the structure, which DFT may not use (3 atoms): 7 s on 4 vCPUs (AMD EPYC).", "r²SCAN single point, 15 runs: from 10 s (3 atoms, 168 k-points, spin-polarised) to 51 s (12 atoms, 150 k-points, spin-polarised, light settings) on 4 vCPUs (Intel Xeon), summing to 4.1 min.", "r²SCAN single point (6 atoms, 1,920 k-points, spin-polarised): 24 s on 16 vCPUs (Intel Xeon).", "r²SCAN relaxation (3 atoms, 672 k-points, spin-polarised, 4 steps): 18 s on 4 vCPUs (Intel Xeon).", "r²SCAN relaxation, 2 runs (spin-polarised): 21 s (6 atoms, 1,920 k-points, 4 steps) and 58 s (3 atoms, 3,840 k-points, 5 steps) on 16 vCPUs (Intel Xeon).", "r²SCAN single point with band energies (6 atoms, 1,920 k-points, bands at 345 k-points, spin-polarised): 26 s on 16 vCPUs (Intel Xeon).", "Together these used 52 vCPU-minutes."]}}